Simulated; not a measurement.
{"formula": "K3Pm2BiSe6", "space_group": "C2/m", "property": "refractive index and optical absorption", "method": {"name": "r²SCAN+rVV10 by independent particles, moved to HSE06's gap, without excitons, local fields, phonons or spin–orbit coupling", "program": "Our DFT code (and our DFT code for the ground state's spin–orbit coupling)", "known_error": "We have no test with 4f electrons held in the core, and in our tests on 54 other crystals with direct gaps over 1.2 eV, it missed the refractive index measured below the gap by 3% on average."}, "notes": ["If p, d or f levels of Bi form a band edge, spin–orbit coupling mixes them, which can brighten a weak or forbidden transition, though not one that parity forbids, and can shrink the spread between polarisations. The 4f electrons of Pm are held in the core, so every transition from or to them is missing, and the real crystal can absorb light below these onsets.", "The onsets share the error of HSE06's gap. In our tests on 56 compounds of Tl, Pb or Bi, HSE06 without spin–orbit coupling missed the measured gap by 0.5 eV on average, and was usually too wide.", "Coordinates of k are in the reciprocal axes of the conventional cell.", "The remaining notes are on the crystal's structure and ground state.", "Pm is calculated as trivalent, with its 4f electrons held in the core, so their moment and levels are left out. Its PAW file is pslibrary's, regenerated with an added f projector that was set by agreement with VASP.", "Without spin–orbit coupling, the gap in r²SCAN+rVV10 of a compound of Pb, Bi or Po can be far wider than the real one, as it is in PbTe and Bi₂Te₃.", "With spin–orbit coupling a gap in r²SCAN+rVV10 is usually too narrow, so it needn't be nearer the real one than the gap without."], "values": {"refractive_index_at_long_wavelengths": 2.47, "electronic_permittivity": 6.11, "refractive_index_at_589_nm": 2.67, "refractive_index_at_589_nm_by_polarisation": {"perpendicular to the ab plane": 2.5, "along b": 2.76, "along a": 2.76}, "birefringence_at_long_wavelengths": 0.179, "birefringence_at_589_nm": 0.251, "abbe_number": 9.2, "onset_of_direct_absorption_at_1_per_μm_eV": 3.42, "onset_above_band_gap_eV": 0.27, "onset_of_direct_absorption_at_10_per_μm_eV": 3.54, "direct_absorption_at_589_nm_per_μm": 0, "efficiency_of_an_ideal_solar_cell_0.5_μm_thick_by_direct_absorption_percent": 1.4}, "structure": {"cell": {"a": 7.412, "b": 12.838, "c": 7.962, "beta": 108.07}, "sites": [["K", "2a", 0, 0, 0], ["K", "4g", 0, 0.3346, 0], ["Pm", "4h", 0, 0.1668, 0.5], ["Bi", "2d", 0, 0.5, 0.5], ["Se", "4i", 0.2368, 0, 0.7135], ["Se", "8j", 0.2384, 0.3329, 0.7139]], "relaxed_in": "r²SCAN+rVV10", "starting_structure": "a calculated one from the Alexandria database"}, "ground_state": {"method": "r²SCAN+rVV10", "program": "Our DFT code, and our DFT code for spin–orbit coupling", "energy_above_hull_meV_per_atom": 0, "magnetic_order_without_4f_moments": "none"}, "notes_on_the_results": {"notes": ["Every transition is moved up by 0.44 eV, which makes the least direct gap 3.42 eV, as in HSE06. The band gap in HSE06 is 3.15 eV, and without phonons nothing is absorbed between the two.", "The transition across r²SCAN+rVV10's least direct gap, at a point near k = (0, 0.73, 0), is weak: its Kane energy 2|p|²/m is 0.72 eV, as a mean over polarisations. The first transition at that point whose mean Kane energy is 1 eV or more lies 0.41 eV higher.", "Some polarisation reaches 1 per μm at 3.42 eV, and at 3.57 eV all of them do, a spread of 0.15 eV. The first polarisation lies along b and the last perpendicular to the ab plane, 90° apart.", "Up to 10 eV, the mean ε₂, smoothed by 0.1 eV, has peaks of 14 at 4.5 eV and 7.7 at 6.3 eV.", "The mean indices, the absorption, its onsets and the efficiency are from n and k averaged over the three principal polarisations, whose permittivities are the eigenvalues of the complex tensor. The electronic permittivity is the mean of those eigenvalues in the static limit, and so needn't be the mean index squared.", "Sunlight (AM1.5G) offers 1.2 mA/cm² above the band gap of 3.15 eV, of which a film 500 nm thick on a mirror, with no reflection at its front, absorbs 0.6 by direct transitions. With only the radiative loss of a perfect absorber with that gap, a film's efficiency would be 1.4%.", "Spin–orbit coupling, which is left out, narrows the least direct gap by an estimated 0.62 eV, and may move the onsets by as much. A solar cell's efficiency could be far from this one. That estimate is from r²SCAN's gaps with and without the coupling, in our DFT code.", "The remaining notes are on the crystal's structure and ground state.", "The earlier builds can't add it with PAW files that hold 4f electrons in the core. The two runs' gaps are 2.34 eV with the coupling and 2.71 eV without it, and the gap that is given adds that change to the ground state's own."]}, "run_times": {"this_property": ["Our DFT code, HSE06 single point with band energies (12 atoms, 3×3×3 k-mesh, bands at 8 k-points): 3.4 min on 16 vCPUs (Intel Xeon).", "Our DFT code, r²SCAN+rVV10 single point with independent-particle optics (12 atoms, 48 k-points, 154 bands, k·p interpolation between the k-points): 2.3 min on 4 vCPUs (Intel Xeon).", "Our DFT code, r²SCAN+rVV10 single point with independent-particle optics (12 atoms, 48 k-points, 1 k-point for the optics, 37 empty bands): 43 s on 4 vCPUs (Intel Xeon).", "Together these used 67 vCPU-minutes."]}}